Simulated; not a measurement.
{"formula": "Ra3SeO6", "space_group": "R-3", "property": "refractive index and optical absorption", "method": {"name": "r²SCAN by independent particles, moved to HSE06's gap, without excitons, local fields, phonons or spin–orbit coupling", "program": "dft", "known_error": "In our tests on 54 crystals with direct gaps over 1.2 eV, it missed the refractive index measured below the gap by 3% on average, while Abbe numbers were about a quarter too high, and absorption near the edge was often only half the measured."}, "notes": ["The remaining notes are on the crystal's structure and ground state.", "Nearly all the compounds of Ra from which the hull is built are copies of like elements' compounds, so a missing competing phase is likelier than usual.", "The gap in r²SCAN is typically 20 to 30% too narrow, by our tests."], "values": {"refractive_index_at_long_wavelengths": 1.96, "electronic_permittivity": 3.84, "refractive_index_at_589_nm": 1.99, "birefringence_at_long_wavelengths": 0.003, "birefringence_at_589_nm": 0.004, "abbe_number": 42, "onset_of_direct_absorption_at_1_per_μm_eV": 5.1, "onset_above_band_gap_eV": 0.79, "onset_of_direct_absorption_at_10_per_μm_eV": 5.58, "direct_absorption_at_589_nm_per_μm": 0, "efficiency_of_an_ideal_solar_cell_0.5_μm_thick_by_direct_absorption_percent": 0.0}, "structure": {"cell": {"a": 6.229, "c": 15.089}, "sites": [["Ra", "3a", 0, 0, 0], ["Ra", "6c", 0, 0, 0.2512], ["Se", "3b", 0, 0, 0.5], ["O", "18f", 0.0593, 0.5042, 0.2364]], "relaxed_in": "r²SCAN", "starting_structure": "a guess, made by putting other elements into another crystal's structure, with its cell estimated from like compounds, by learned potentials and a fit to DFT's volumes"}, "ground_state": {"method": "r²SCAN", "program": "dft", "energy_above_hull_meV_per_atom": 11, "magnetic_order": "none"}, "notes_on_the_results": {"notes": ["Every transition is moved up by 1.04 eV, which makes the least direct gap 4.33 eV, as in HSE06. The band gap in HSE06 is 4.31 eV, and without phonons nothing is absorbed between the two.", "The transition across r²SCAN's least direct gap, at Γ, is forbidden or nearly so: its Kane energy 2|p|²/m is under 0.01 eV. The first transition at that point whose mean Kane energy is 1 eV or more lies 0.79 eV higher.", "Direct absorption that is under 1 per μm, but can still matter in a thick piece, begins at the least direct gap of 4.33 eV.", "The polarisations' onsets lie close together: their spread, from where one reaches 1 per μm to where all do, is 0.01 eV.", "Up to 11 eV, the mean ε₂, smoothed by 0.1 eV, has peaks of 1.7 at 6.1 eV, 6.6 at 8.3 eV and 5.4 at 9.9 eV.", "Spin–orbit coupling, which is left out, narrows the band gap by 0.09 eV, but hardly changes the least direct one.", "The onsets share the error of HSE06's gap. In our tests on crystals other than halides to which it gave 4 to 6 eV, HSE06 missed 14 measured band gaps by 0.4 eV on average, nearly always too narrow, and 28 edges of absorption by as much, either way."]}, "run_times": {"this_property": ["HSE06 single point with band energies (10 atoms, 3×3×3 k-mesh, bands at 4 k-points): 17 s on 16 vCPUs (Intel Xeon).", "r²SCAN single point with independent-particle optics, 2 runs (10 atoms, 98 k-points): 19 s (1 k-point for the optics, 33 empty bands) and 8.2 min (50 empty bands, k·p interpolation between the k-points) on 4 vCPUs (Intel Xeon).", "Together these used 39 vCPU-minutes."]}}